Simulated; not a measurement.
{"film": "amorphous Y₂Si₂O₇", "guest": "Pd", "method": "Plane-wave PAW DFT in our DFT code, at Γ, in fixed periodic cells with one added atom of the guest. Many starts were proposed by a learned potential, and r²SCAN found every structure here, with a cutoff of 330 eV, coarse grids and a held total spin. Energies are single points at those structures, with a free spin and the program's search for lower electronic states, in r²SCAN, r²SCAN+rVV10 and PBEsol at 570 eV, and in HSE06 and DD-PBE0 at 510 eV. (The cutoffs are smooth, and the program's warnings quote their upper ends, 10% higher.) Another method may prefer another site, spin or path than r²SCAN's. DD-PBE0 is PBE0 with 1/ε∞ of exact exchange, here 0.32. A full shell with a wide gap was tested for a magnetic state only in r²SCAN. There is no spin–orbit coupling, and no thermal or zero-point term. A cell's highest filled and lowest empty Kohn–Sham levels are given where they lie at the guest, shifted for its images, which can put them outside the gap.", "cells": "The film is modelled by 5 periodic cells, with no surface, which were chosen from 8 for a low energy and a wide gap. They were quenched from the melt, with springs to keep hot anions from pairing: 5 by the learned potential NEP89, under 1 GPa, at a median of about 9 K/ps. The learned potential PET-MAD-S 1.6 then annealed each briefly and kept whichever of 210 or more local disturbances lowered it, and r²SCAN+rVV10 relaxed it to zero stress. This record uses 2 of them.", "check_against_measurements": "We found no measured energy of solution or charge level to check these against. Ten ions' bonds in silica, two silicate glasses and As₂Se₃ were a mean of 3.7% from those in X-ray absorption, and mostly too long, which missed our mark of 3%. The measured ions have compensating charges nearby, which these lack, and six are in a glass of another composition.", "known_errors": "Cells scatter by a median 0.14 eV, and in 10 trials another seed's first search moved the stablest energy by a mean of 0.15 eV (each about 6% of a typical one), and at worst by 0.65 eV. In cells four times as large, 9 energies at charge +1 moved by a mean of 0.02 eV (about 1%), 16 at +2 by 0.10 eV (2%), and 10 at higher charges by 0.25 eV (5%), and at worst by 0.53 eV. About a tenth of charged sites have a potential that is centred away from the guest, and can be further off. VASP's r²SCAN, at the same structures, differed from 21 energies of solution by a mean of 0.04 eV (1.5%). A search twice as hard found a site over 0.1 eV lower for 16 of 81 charges, and ended that much higher for 3. Real films have rarer and deeper sites, and other defects, than a few small cells do, and their density may differ.", "film_alone": {"atoms_in_a_cell": {"O": 70, "Si": 20, "Y": 20}, "density_g_per_cm3": 4.04, "r²SCAN_permittivity_at_Γ_as_a_median_of_three_cells": {"static": 10.99, "optical": 3.09}, "gap_at_Γ_eV": {"r²SCAN": 4.9, "r²SCAN+rVV10": 4.79, "PBEsol": 4.26, "HSE06": 6.02, "DD-PBE0": 7.46}}, "definitions": "An energy of solution is that of moving one atom from its own crystal (fcc Pd, relaxed in each semilocal method on a dense mesh), or from the vacuum, to the lowest site found in a cell. Any electrons go to or from the middle of that method's gap. A real contact sets another Fermi level, and each eV higher adds the charge × 1 eV, so a negative energy needn't mean that the metal dissolves. A charge is the whole cell's, and needn't be the guest's oxidation state. Its images are corrected by Kumagai and Oba's scheme. Charges from −1 to +2 were tried. A learned potential relaxed over 100 starts in a cell, in its voids and its bonds, and at each charge r²SCAN relaxed the lowest few and some others. In cell 1 r²SCAN also started from low sites found there for Ir and Mo. In cell 2 r²SCAN also started from low sites found there for Rh, Ru and Co. The guest replaces no atom, so a slow reaction with the film could end lower. A charge has values only if r²SCAN leaves no loose electron, hole or spin in the film in at least half of the cells, though the film's own bonds may take up or give a pair of electrons. A level under 0 or over the gap lies in a band. Two of the film's atoms count as bonded up to 0.33 Å over their covalent radii's sum, unless both are Si, Ge, B or P and they share two or more N, O or C neighbours. A bond is listed as broken or made only if their distance also changes by over 0.5 Å, and a metal's contacts with metals, Si or Ge aren't listed.", "stablest_charge_at_mid-gap": {"r²SCAN": "+1", "r²SCAN+rVV10": "+1", "PBEsol": "+1", "HSE06": "+1", "DD-PBE0": "+1"}, "its_mean_energy_of_solution_eV": {"from_its_crystal": {"r²SCAN": 1.4, "r²SCAN+rVV10": 1.26, "PBEsol": 1.77}, "from_the_free_atom": {"r²SCAN": -2.7, "r²SCAN+rVV10": -3.18, "PBEsol": -2.68, "HSE06": -2.05, "DD-PBE0": -2.18}}, "references'_moments_μB": {"an_atom_of_its_crystal": {"r²SCAN": 0.4, "r²SCAN+rVV10": 0.4, "PBEsol": 0.2}}, "mean_charge_levels_over_the_valence_edge_eV": {"r²SCAN": {"+2/+1": 1.92, "+1/0": 2.77, "0/−1": 4.04}, "r²SCAN+rVV10": {"+2/+1": 1.92, "+1/0": 2.75, "0/−1": 4.03}, "PBEsol": {"+2/+1": 1.93, "+1/0": 2.25, "0/−1": 3.63}, "HSE06": {"+2/+1": 2.68, "+1/0": 3.7, "0/−1": 4.87}, "DD-PBE0": {"+2/+1": 3.44, "+1/0": 4.66, "0/−1": 5.71}}, "methods_agree_on": {"the_stablest_charge": true, "the_sign_from_its_crystal": true, "the_sign_from_the_free_atom": true}, "by_charge": {"−1": {"mean_from_its_crystal_eV": {"r²SCAN": 3.31, "r²SCAN+rVV10": 3.25, "PBEsol": 3.38}, "mean_from_the_free_atom_eV": {"r²SCAN": -0.79, "r²SCAN+rVV10": -1.19, "PBEsol": -1.06, "HSE06": 0.51, "DD-PBE0": 0.73}, "r²SCAN_lowest_sites": {"cell 1": {"from_its_crystal_eV": 3.35, "charge_correction_in_that_eV": 0.23, "film's_bonds_changed": {"broken": {"Y–O": 8, "Si–O": 1}, "made": {"Y–O": 6, "Si–O": 1}}, "neighbours_Å": "O 2.03, O 2.07", "guest's_Bader_charge_e": -0.05, "cell's_moment_μB": 1.0, "atoms_within_3.6_Å_of_the_guest_xyz": "O -1.07 -0.81 1.52; O 1.61 0.73 -1.08; O 1.32 -1.87 -1.54; Y 0.59 0.16 2.73; Y 2.81 -0.91 -0.16; Y -1.68 -2.50 0.19; O 2.55 0.54 1.61; O -0.36 0.92 -2.97; O -0.26 3.10 -0.40; Y -2.65 0.76 1.53; O -0.99 1.73 2.71; O -2.84 2.06 -0.27; Y 1.81 2.81 -1.27"}, "cell 2": {"from_its_crystal_eV": 3.27, "charge_correction_in_that_eV": 0.2, "film's_bonds_changed": {"broken": {"Y–O": 1}, "made": {"Y–O": 1}}, "neighbours_Å": "O 2.27, Y 2.85, Y 2.94, Y 2.96, Si 3.04, Y 3.06", "guest's_Bader_charge_e": -0.55, "cell's_moment_μB": 1.0, "guest's_Hirshfeld_moment_μB": 0.37, "highest_filled_level": {"over_the_film's_valence_edge_eV": 2.9, "share_on_the_guest": 0.44}, "lowest_empty_level": {"over_the_film's_valence_edge_eV": 3.85, "share_on_the_guest": 0.42}, "atoms_within_3.6_Å_of_the_guest_xyz": "O 0.91 1.62 1.29; Y -1.11 2.44 0.96; O 0.70 -2.35 -1.52; Y 0.56 -0.63 2.82; O 1.69 -2.07 1.25; Y -1.95 -1.20 -1.87; O 2.22 -0.10 -2.03; Si 1.11 -1.13 -2.59; Y 2.92 -0.91 -0.15; O -0.22 -0.34 -3.05; O -0.99 -2.18 1.98; Si 2.49 1.76 1.18; O -3.02 -1.47 0.42; O -2.98 0.81 -1.44; O 2.88 0.29 1.96; O -2.96 1.30 1.49"}}}, "0": {"mean_from_its_crystal_eV": {"r²SCAN": 1.71, "r²SCAN+rVV10": 1.62, "PBEsol": 1.88}, "mean_from_the_free_atom_eV": {"r²SCAN": -2.38, "r²SCAN+rVV10": -2.83, "PBEsol": -2.56, "HSE06": -1.36, "DD-PBE0": -1.24}, "r²SCAN_lowest_sites": {"cell 1": {"from_its_crystal_eV": 1.59, "film's_bonds_changed": {"broken": {"Y–O": 8, "Si–O": 1}, "made": {"Y–O": 6, "Si–O": 1}}, "neighbours_Å": "O 2.03, O 2.07", "guest's_Bader_charge_e": -0.05, "cell's_moment_μB": 0, "highest_filled_level": {"over_the_film's_valence_edge_eV": 2.2, "share_on_the_guest": 0.68}, "atoms_within_3.6_Å_of_the_guest_xyz": "O -1.06 -0.80 1.54; O 1.59 0.71 -1.12; Y 0.61 0.16 2.75; O 1.44 -1.95 -1.61; Y 2.82 -0.91 -0.16; Y -1.65 -2.49 0.19; O 2.53 0.57 1.59; O -0.24 3.09 -0.43; Y -2.65 0.75 1.57; O -0.48 0.90 -3.01; O -0.97 1.74 2.69; O -2.83 2.07 -0.20; Y 1.85 2.80 -1.29"}, "cell 2": {"from_its_crystal_eV": 1.83, "film's_bonds_changed": {"broken": {"Y–O": 24, "Si–O": 1}, "made": {"Y–O": 24, "Si–O": 2}}, "neighbours_Å": "O 2.12, O 2.29, Y 3.17, Y 3.29", "guest's_Bader_charge_e": 0.01, "cell's_moment_μB": 0, "highest_filled_level": {"over_the_film's_valence_edge_eV": 2.69, "share_on_the_guest": 0.8}, "atoms_within_3.6_Å_of_the_guest_xyz": "O 1.23 0.67 1.59; O -1.17 -0.26 -1.95; Si -0.60 1.16 -2.49; O -2.10 1.79 1.10; O 1.04 1.10 -2.62; O 1.68 -2.37 -1.17; O -1.76 -2.58 0.31; Y 0.81 -2.99 0.65; O -1.17 2.47 -1.67; Y -0.60 3.21 0.39; Y 2.98 1.37 0.51; O 1.61 2.92 -0.10; Si 0.83 1.51 2.91; O 3.52 -0.47 -0.30"}}}, "+1": {"mean_from_its_crystal_eV": {"r²SCAN": 1.4, "r²SCAN+rVV10": 1.26, "PBEsol": 1.77}, "mean_from_the_free_atom_eV": {"r²SCAN": -2.7, "r²SCAN+rVV10": -3.18, "PBEsol": -2.68, "HSE06": -2.05, "DD-PBE0": -2.18}, "r²SCAN_lowest_sites": {"cell 1": {"from_its_crystal_eV": 1.47, "charge_correction_in_that_eV": 0.07, "film's_bonds_changed": {"broken": {"Y–O": 8, "Si–O": 1}, "made": {"Y–O": 7, "Si–O": 1}}, "neighbours_Å": "O 2.14, O 2.16, O 2.17", "guest's_Bader_charge_e": 0.49, "cell's_moment_μB": 1.0, "guest's_Hirshfeld_moment_μB": 0.72, "highest_filled_level": {"over_the_film's_valence_edge_eV": 1.29, "share_on_the_guest": 0.58}, "lowest_empty_level": {"over_the_film's_valence_edge_eV": 2.92, "share_on_the_guest": 0.67}, "atoms_within_3.6_Å_of_the_guest_xyz": "O -0.25 -0.80 1.97; O 0.08 0.71 -2.04; O 2.12 0.38 -0.29; O 0.32 2.90 0.40; O -2.26 1.92 0.69; Y -1.04 -2.72 1.02; Si -1.24 3.00 0.04; Y -2.12 0.56 2.40; Si -0.68 1.97 -2.71; O -0.24 -3.29 -0.97; Y 2.51 -0.33 -2.37; Y 2.40 2.54 -0.40; O 2.51 -2.34 -0.95"}, "cell 2": {"from_its_crystal_eV": 1.32, "charge_correction_in_that_eV": 0.13, "film's_bonds_changed": {"broken": {"Y–O": 20, "Si–O": 1}, "made": {"Y–O": 16, "Si–O": 2}}, "neighbours_Å": "O 2.13, O 2.17, O 2.22, O 2.30", "guest's_Bader_charge_e": 0.62, "cell's_moment_μB": 1.0, "guest's_Hirshfeld_moment_μB": 0.77, "highest_filled_level": {"over_the_film's_valence_edge_eV": 1.6, "share_on_the_guest": 0.6}, "lowest_empty_level": {"over_the_film's_valence_edge_eV": 3.57, "share_on_the_guest": 0.7}, "atoms_within_3.6_Å_of_the_guest_xyz": "O -1.68 -1.14 0.63; O 2.12 0.21 -0.38; O -0.86 -0.17 -2.04; O 0.41 0.07 2.26; Y -0.26 -2.83 0.19; O 1.57 -2.09 1.31; O 1.19 2.58 -0.70; Si 2.36 1.58 -1.17; O -1.27 2.76 -0.87; Si 1.25 -1.24 2.67; Si -0.33 -1.49 -2.81; Si -3.21 -0.78 0.45; Y -2.44 1.33 -2.08; O 1.30 -1.54 -2.85; O -1.70 2.38 2.04"}}}, "+2": {"mean_from_its_crystal_eV": {"r²SCAN": 1.92, "r²SCAN+rVV10": 1.73, "PBEsol": 1.97}, "mean_from_the_free_atom_eV": {"r²SCAN": -2.17, "r²SCAN+rVV10": -2.71, "PBEsol": -2.47, "HSE06": -1.72, "DD-PBE0": -1.89}, "r²SCAN_lowest_sites": {"cell 1": {"from_its_crystal_eV": 1.99, "charge_correction_in_that_eV": 0.5, "film's_bonds_changed": {"broken": {"Y–O": 5}, "made": {"Y–O": 3}}, "neighbours_Å": "O 2.00, O 2.00, O 2.07, O 2.14", "guest's_Bader_charge_e": 0.83, "cell's_moment_μB": 0, "highest_filled_level": {"over_the_film's_valence_edge_eV": 0.16, "share_on_the_guest": 0.61}, "lowest_empty_level": {"over_the_film's_valence_edge_eV": 2.88, "share_on_the_guest": 0.52}, "atoms_within_3.6_Å_of_the_guest_xyz": "O 0.56 -1.03 1.61; O 1.89 0.47 -0.47; O -1.90 -0.64 0.53; O -0.53 0.86 -1.88; O 0.15 2.91 0.21; Y -1.01 -2.75 0.79; Y -2.81 0.29 -1.35; Y 2.78 -1.22 0.79; O -2.48 2.02 0.30; O 2.13 -2.25 -1.03; Y -2.44 0.85 2.21; Si -1.40 3.16 -0.14; Y 2.25 2.64 -0.62; Y 2.56 -0.40 -2.42; O -0.49 1.49 3.18; O -0.45 -3.29 -1.26"}, "cell 2": {"from_its_crystal_eV": 1.86, "charge_correction_in_that_eV": 0.58, "film's_bonds_changed": {"broken": {"Y–O": 20, "Si–O": 1}, "made": {"Y–O": 19, "Si–O": 2}}, "neighbours_Å": "O 1.99, O 2.04, O 2.04, O 2.05", "guest's_Bader_charge_e": 0.95, "cell's_moment_μB": 0, "highest_filled_level": {"over_the_film's_valence_edge_eV": -0.4, "share_on_the_guest": 0.58}, "lowest_empty_level": {"over_the_film's_valence_edge_eV": 2.1, "share_on_the_guest": 0.56}, "atoms_within_3.6_Å_of_the_guest_xyz": "O -1.63 -1.00 0.57; O 1.97 0.29 -0.44; O -0.69 -0.09 -1.92; O 0.44 0.14 2.00; O 1.59 -2.04 1.19; Y -0.25 -2.88 0.15; O 1.19 2.69 -0.77; Si 1.25 -1.18 2.53; Si 2.32 1.65 -1.26; Si -0.25 -1.41 -2.79; O -1.27 2.82 -0.95; Si -3.19 -0.67 0.35; O 1.37 -1.50 -2.87; O -1.68 2.42 1.97; Y -2.42 1.42 -2.19; O -0.85 -2.76 -2.08"}}}}, "doubts": ["Some of these results are doubtful; see the notes after them."], "notes_on_the_results": {"doubts": ["At charge −1 in cell 1, in r²SCAN, r²SCAN+rVV10, PBEsol, HSE06 and DD-PBE0, an electron lies in the film, away from the guest.", "At charge −1 in cell 2, a site that was lower only by the film's own settling was passed over.", "At charge 0 in cell 2, the film ends 0.70 eV lower in r²SCAN once the guest is taken out again, and that gain isn't counted.", "At charge +1 in cell 2, a site that was lower only by the film's own settling was passed over.", "At charge +1 in cell 2, the film ends 0.08 eV lower in r²SCAN once the guest is taken out again, and that gain isn't counted.", "At charge +2 in cell 2, a site that was lower only by the film's own settling was passed over.", "At charge +2 in cell 2, the film ends 0.08 eV lower in r²SCAN once the guest is taken out again, and that gain isn't counted."]}, "run_times": ["the guest's starting places, by geometry alone, 2 runs: 9 s each on 4 vCPUs (AMD EPYC 9755).", "relaxations with a learned potential, and not DFT, 16 runs (111 atoms): 4 to 29 s each on one shared H100.", "relaxations at each charge, in r²SCAN at the searches' cutoff, in our DFT code, 2 runs (111 atoms): 122 to 144 s each on one H100.", "relaxations at each charge, in r²SCAN at the searches' cutoff, in our DFT code, 10 runs (111 atoms): 301 to 2,030 s each on 4 vCPUs (AMD EPYC 9755).", "relaxations of the film with the guest taken out, in r²SCAN at the searches' cutoff, in our DFT code, 11 runs (110 atoms): 115 to 504 s each on 4 vCPUs (AMD EPYC 9755).", "single points in r²SCAN, with the search for lower states, in our DFT code, 10 runs (110 atoms): 103 to 385 s each on 8 vCPUs (AMD EPYC 9755).", "single points in r²SCAN, then r²SCAN+rVV10, then PBEsol, with the search for lower states, in our DFT code, 10 runs (110 to 111 atoms): 135 to 386 s each on 8 vCPUs (AMD EPYC 9755, Intel Xeon).", "single points in HSE06, then DD-PBE0, with the search for lower states, in our DFT code, 2 runs (110 atoms): 15 to 20 s each on one H200.", "single points in HSE06, then DD-PBE0, with the search for lower states, in our DFT code, 8 runs (111 atoms): 26 to 52 s each on one H100.", "the free atom in r²SCAN, in our DFT code (1 atoms): 465 s on 8 vCPUs (AMD EPYC).", "the free atom in r²SCAN+rVV10, in our DFT code (1 atoms): 400 s on 8 vCPUs (AMD EPYC).", "the free atom in PBEsol, in our DFT code (1 atoms): 123 s on 8 vCPUs (AMD EPYC).", "the free atom in HSE06, in our DFT code (1 atoms): 120 s on 8 vCPUs (AMD EPYC).", "the free atom in DD-PBE0, in our DFT code (1 atoms): 120 s on 8 vCPUs (AMD EPYC 9755).", "the guest's own crystal, relaxed in r²SCAN, in our DFT code (1 atoms): 10 s on 8 vCPUs (AMD EPYC).", "the guest's own crystal, relaxed in r²SCAN+rVV10, in our DFT code (1 atoms): 13 s on 8 vCPUs (AMD EPYC).", "the guest's own crystal, relaxed in PBEsol, in our DFT code (1 atoms): 11 s on 8 vCPUs (AMD EPYC)."]}